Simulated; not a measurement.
{"formula": "AgScP2O7", "space_group": "C2", "property": "band gap under pressure", "method": {"name": "r²SCAN, from cells of slightly less and more volume with the shape and atoms relaxed, at 0 K", "program": "dft", "known_error": "In our tests of r²SCAN on nine mostly stiff crystals without moments, the gap's dE/d ln V was on average 1.0 eV from the measured one and its dE/dP 7 meV per GPa, though a soft crystal's error per GPa can be many times that."}, "notes": ["The remaining notes are on the crystal's structure and ground state.", "r²SCAN puts Cu's and Ag's filled d levels too high, so such a compound's gap is typically 0.8 to 1.5 eV too narrow, and can close."], "structure": {"cell": {"a": 6.813, "b": 8.518, "c": 4.669, "beta": 100.95}, "sites": [["Ag", "2a", 0, 0, 0], ["Sc", "2a", 0, 0.6177, 0], ["P", "4c", 0.2007, 0.2852, 0.417], ["O", "2b", 0, 0.212, 0.5], ["O", "4c", 0.1481, 0.7913, 0.2994], ["O", "4c", 0.1498, 0.443, 0.2728], ["O", "4c", 0.2385, 0.6635, 0.7899]], "relaxed_in": "r²SCAN", "starting_structure": "a calculated one from the Open Quantum Materials Database"}, "values": {"gap_slope_with_pressure_meV_per_GPa": 12.6, "gap_slope_with_log_volume_eV": -1.65, "least_direct_gap_slope_with_log_volume_eV": -2.16, "hydrostatic_bulk_modulus_GPa": 131}, "ground_state": {"method": "r²SCAN", "program": "dft", "energy_above_hull_meV_per_atom": 15, "band_gap_eV": 3.59, "magnetic_order": "none"}, "notes_on_the_results": {"notes": ["With 2% less and more volume (steps of 0.02 in ln V), and the shape and atoms relaxed, the pressure changes by +2.73 and −2.52 GPa, which is a bulk modulus of 131 GPa. Each 1% of volume changes a by 0.28%, b by 0.47% and c by 0.28%, and the angles too.", "The r²SCAN gap changes by +34 meV when squeezed and by −32 meV when stretched, so dE/d ln V is −1.65 eV and dE/dP is 12.6 meV per GPa.", "The least direct gap changes by +42 meV when squeezed and by −44 meV when stretched, so its dE/d ln V is −2.16 eV and its dE/dP is 16.5 meV per GPa.", "The remaining notes are on the crystal's structure and ground state.", "The crystal lies 15 meV per atom above another structure of this formula, one built by analogy with a form of AgInP₂O₇, in space group P2_1/c."]}, "run_times": {"this_property": ["r²SCAN relaxation in a fixed cell, 7 runs (11 atoms, 324 k-points): from 10 s to 22 s (both of those: 5 steps) on 16 vCPUs, summing to 94 s.", "r²SCAN single point with band energies, 3 runs (11 atoms, 75 k-points): from 20 s (bands at 73 k-points) to 20 s (bands at 75 k-points) on 4 vCPUs (Intel Xeon), summing to 60 s.", "Together these used 29 vCPU-minutes."]}}